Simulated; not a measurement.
{"formula": "Cs3IO5", "space_group": "Cmcm", "property": "point defect", "of": {"defect": "Tm on Cs's site", "site_is_one_of": [["Cs", "4c", 0, 0.2008, 0.25], ["Cs", "8e", 0.2711, 0, 0]]}, "method": {"name": "r²SCAN supercell at one k-point, searched from several starting structures in PBEsol, corrected for its size, and set against HSE06's band edges, with the 4f electrons of Tm held in the core, as many as Tm³⁺ has", "program": "VASP 6.6.1, with our DFT code for the band edges and the permittivity, and pydefect 0.10.1 for the correction", "known_error": "This sort of defect wasn't checked systematically, but donors' levels deeper than 0.1 eV were 0.4 eV from measured ones on average, and anion vacancies' 0.6 eV; any level at which the 4f shell of Tm gains or loses an electron is missing, and so is any charge that needs one; formation energies were 0.5 eV off for Schottky and Frenkel pairs, nearly all in halides, and a like calculation of neutral oxygen vacancies was 0.8 eV off."}, "notes": ["Charges from +2 to 0 were calculated, in a supercell of 54 atoms whose images lie 9.7 Å apart. There, at one mean-value k-point, away from Γ, VASP relaxed nine defect structures with PBEsol, and then, with r²SCAN, the best at each charge that the defect held. A relaxation stops, often at its first step in the second functional, once it is predicted to gain under 4 meV more in the first or 8 meV in the second, and that gain is counted. One that runs out of steps may have up to 50 meV left. The size correction (after Kumagai and Oba) uses a static permittivity of 7.9 to 9.3 by axis.", "The remaining notes are on the crystal's structure and ground state.", "The gap in r²SCAN is typically 20 to 30% too narrow, by our tests."], "caution": "Some of these results are doubtful; see the notes after them.", "values": {"stable_charges": null, "transition_levels": null, "formation_energy_with_fermi_level_at_valence_band_top_eV": null, "formation_energy_with_fermi_level_in_mid_gap_eV": null}, "structure": {"cell": {"a": 9.696, "b": 8.817, "c": 9.321}, "sites": [["Cs", "4c", 0, 0.2008, 0.25], ["Cs", "8e", 0.2711, 0, 0], ["I", "4c", 0, 0.7415, 0.25], ["O", "4c", 0, 0.5339, 0.25], ["O", "8f", 0, 0.1685, 0.5722], ["O", "8g", 0.1921, 0.7481, 0.25]], "relaxed_in": "r²SCAN", "starting_structure": "a calculated one from the Materials Cloud three-dimensional crystals database, as copied in the data set Massive Atomic Diversity"}, "ground_state": {"method": "r²SCAN", "program": "our DFT code", "energy_above_hull_meV_per_atom": 0, "magnetic_order": "none"}, "notes_on_the_results": {"notes": ["The band edges are HSE06's, by our DFT code, 4.0 eV apart. Aligned by the mean electrostatic potential, HSE06's valence-band top lies 0.86 eV below r²SCAN's, and its conduction-band bottom 0.34 eV above r²SCAN's, whose gap is 2.77 eV with the supercell's settings. These values leave out spin–orbit coupling, which hardly changes the ground state's gap. Unless it is said below, a deep level stays put while those edges move, so its depth changes by that edge's shift.", "The defect's levels aren't settled, since at a charge of +2 and 0 the whole cell rearranged. Started from the same rearrangement, the perfect supercell gains nothing that matters in PBEsol, so the rearrangement is the defect's own, and reaches too far for this cell.", "These further numbers aren't settled. States at a charge of +2 and 0 aren't counted, since the whole cell rearranged. If they are counted, then by r²SCAN's own states, at +2 and 0, (+2/0) lies 1.79 eV above the valence-band top. The formation energy in mid-gap is then 3.97 eV, under the conditions of growth that favour the defect most."]}, "run_times": {"this_property": ["Our DFT code, r²SCAN single point (18 atoms, 32 k-points): 17 s on 4 vCPUs (AMD EPYC).", "Our DFT code, HSE06 single point (18 atoms, 32 k-points): 71 s on 16 vCPUs (AMD EPYC).", "Our DFT code, r²SCAN single point with band energies (18 atoms, 64 k-points, bands at 4 k-points): 28 s on 4 vCPUs (AMD EPYC).", "Our DFT code, r²SCAN DFPT Γ-point phonons, permittivity and Born charges with their ground state (18 atoms, 36 k-points, further k-points of its own for the field's response): 55 s on 16 vCPUs (Intel Xeon).", "pydefect, finite-size charge corrections, 5 runs: 2 to 3 s each on 4 vCPUs (AMD EPYC), summing to 11 s.", "Its runs, timed or not, include those on the perfect crystal, and any on an element, but not those behind its hull of competing phases."]}}